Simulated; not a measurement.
{"formula": "C20H14Cl2N2", "space_group": "P-1", "property": "relaxed structure and formation energy", "method": {"name": "r²SCAN+rVV10", "program": "dft", "known_error": "On molecular and organic crystals with hydrogen in our tests, none with a Hubbard U, it put 14 formation energies 0.1 eV per atom below their measured enthalpies, and made volumes 5% too small, on average. Its competing phases and elements may have used any of our builds. Put on one zero, their energies agreed within 0.13 meV per atom in nine of ten, but about one magnetic run in fifty ended in another state."}, "notes": ["The hull is built from a list of measured and predicted phases of these elements, in the same method. Most of those were relaxed by a learned potential and then loosely by DFT, which in a few left the potential's cell as it was.", "The formation energy leaves out zero-point energy, which matters with so much hydrogen.", "The cohesive energy is relative to free atoms, and not to free molecules.", "An organic compound can lie far above the hull and still keep, since its bonds change only over high barriers.", "The groups are judged by their atoms' distances, and leave out bonds to metals.", "A label such as C1 counts that element's sites, in the structure's order.", "The formation energy is relative to graphite, H₂ molecules, N₂ molecules and Cl₂ molecules.", "Our list of phases has no other structure of this formula, so none was compared.", "In a crystal of molecules, the gap in r²SCAN+rVV10 was typically 35 to 45% narrower than by G₀W₀ in our tests."], "values": {"formation_energy_eV_per_atom": -0.011, "energy_above_hull_meV_per_atom": 263, "cohesive_energy_eV_per_atom": 5.25, "band_gap_eV": 3.77, "gap_is_direct": true, "least_direct_gap_eV": 3.77, "density_g_per_cm3": 1.47, "volume_Å3_per_atom": 10.47, "magnetic_order": "none", "covalent_groups_of_non_metals_per_formula_unit": {"C20H14Cl2N2": 1}, "dimensions_of_bonding": 0, "is_polar": false, "nearest_neighbours_Å": {"C–H": 1.08, "C–N": 1.32, "C–C": 1.39, "C–Cl": 1.74}, "neighbours": {"C1": "2 N at 1.32 and 1.37 Å and 1 C at 1.47 Å", "C2, C6, C7, C9, C10, C12, C13, C15, C16, C17, C18 and C19": "1 H at 1.08 to 1.09 Å and 2 C at 1.39 to 1.40 Å (C–C–C 116 to 122°)", "C3 and C8": "1 N at 1.38 Å and 2 C at 1.39 to 1.41 Å", "C4 and C14": "3 C at 1.39 to 1.51 Å", "C5 and C20": "2 C at 1.39 to 1.40 Å (122° apart) and 1 Cl at 1.74 Å", "C11": "2 H at 1.09 Å (106° apart), 1 N at 1.45 Å and 1 C at 1.51 Å (N–C–C 113°)", "H1, H2, H3, H4, H5, H6, H7, H8, H9, H10, H11, H12, H13 and H14": "1 C at 1.08 to 1.09 Å", "N1": "3 C (1 at 1.37, 1 at 1.38 and 1 at 1.45 Å)", "N2": "2 C at 1.32 and 1.38 Å (105° apart)", "Cl1 and Cl2": "1 C at 1.74 Å"}, "lowest_mixture_of_other_formulas": [{"formula": "C", "share_of_atoms": 0.487}, {"formula": "NH4Cl", "space_group": "P-43m", "share_of_atoms": 0.316, "formation_energy_eV_per_atom": -0.706, "structure_is_from": "the Materials Project"}, {"formula": "CH4", "space_group": "I-43m", "share_of_atoms": 0.197, "formation_energy_eV_per_atom": -0.258, "structure_is_from": "the Materials Project"}], "energy_above_that_mixture_meV_per_atom": 263}, "structure": {"cell": {"a": 8.829, "b": 9.599, "c": 10.593, "alpha": 91.15, "beta": 97.53, "gamma": 116.18}, "sites": [["C", "2i", 0.0156, 0.1779, 0.3207], ["C", "2i", 0.078, 0.8805, 0.159], ["C", "2i", 0.0745, 1.0027, 0.2293], ["C", "2i", 0.079, 0.7369, 0.6466], ["C", "2i", 0.1142, 0.6374, 0.7268], ["C", "2i", 0.1252, 0.7464, 0.5247], ["C", "2i", 0.1931, 0.5505, 0.688], ["C", "2i", 0.2073, 0.0971, 0.3279], ["C", "2i", 0.2232, 0.8579, 0.1881], ["C", "2i", 0.203, 0.6595, 0.4844], ["C", "2i", 0.2091, 0.0094, 0.8573], ["C", "2i", 0.2362, 0.5614, 0.5658], ["C", "2i", 0.3249, 0.2033, 0.694], ["C", "2i", 0.3317, 0.1653, 0.8203], ["C", "2i", 0.3522, 0.0728, 0.3555], ["C", "2i", 0.3581, 0.953, 0.2841], ["C", "2i", 0.4185, 0.5843, 0.1212], ["C", "2i", 0.426, 0.5502, 0.2481], ["C", "2i", 0.4461, 0.3428, 0.6597], ["C", "2i", 0.4622, 0.2739, 0.9112], ["H", "2i", 0.0263, 0.1932, 0.9151], ["H", "2i", 0.0956, 0.821, 0.4609], ["H", "2i", 0.2163, 0.4724, 0.7512], ["H", "2i", 0.1873, 0.0197, 0.9554], ["H", "2i", 0.2328, 0.7648, 0.1356], ["H", "2i", 0.2246, 0.1224, 0.6209], ["H", "2i", 0.2352, 0.6666, 0.3888], ["H", "2i", 0.2646, 0.9277, 0.8554], ["H", "2i", 0.2906, 0.4886, 0.5332], ["H", "2i", 0.3202, 0.5029, 0.0475], ["H", "2i", 0.3326, 0.4404, 0.2746], ["H", "2i", 0.4562, 0.1446, 0.4302], ["H", "2i", 0.4383, 0.3659, 0.56], ["H", "2i", 0.4686, 0.9307, 0.3038], ["N", "2i", 0.0456, 0.9417, 0.7744], ["N", "2i", 0.1661, 0.2044, 0.3838], ["Cl", "2i", 0.0476, 0.6115, 0.8759], ["Cl", "2i", 0.4786, 0.2305, 0.0696]], "relaxed_in": "r²SCAN+rVV10", "before_relaxation": {"source": "a measured one from the Crystallography Open Database", "space_group": "P-1", "cell": {"a": 9.13, "b": 9.685, "c": 10.862, "alpha": 90.29, "beta": 98.89, "gamma": 115.61}, "sites": [["C", "2i", 0.0128, 0.1742, 0.3157], ["C", "2i", 0.0639, 0.8782, 0.1557], ["C", "2i", 0.0635, 0.9991, 0.2247], ["C", "2i", 0.0777, 0.7405, 0.6506], ["C", "2i", 0.1066, 0.6357, 0.7257], ["C", "2i", 0.1295, 0.757, 0.5357], ["C", "2i", 0.1834, 0.5517, 0.6889], ["C", "2i", 0.1968, 0.093, 0.3161], ["C", "2i", 0.2035, 0.8566, 0.1798], ["C", "2i", 0.2055, 0.6728, 0.4975], ["C", "2i", 0.2157, 0.0109, 0.8539], ["C", "2i", 0.2318, 0.5709, 0.5738], ["C", "2i", 0.3234, 0.1991, 0.6911], ["C", "2i", 0.3339, 0.163, 0.8143], ["C", "2i", 0.3384, 0.0681, 0.3391], ["C", "2i", 0.339, 0.9496, 0.2701], ["C", "2i", 0.4241, 0.5943, 0.134], ["C", "2i", 0.4365, 0.5624, 0.2572], ["C", "2i", 0.4377, 0.3339, 0.6555], ["C", "2i", 0.4624, 0.2686, 0.9009], ["H", "2i", 0.0262, 0.1847, 0.9038], ["H", "2i", 0.1124, 0.8264, 0.4835], ["H", "2i", 0.2024, 0.483, 0.7409], ["H", "2i", 0.2033, 0.0254, 0.9394], ["H", "2i", 0.2086, 0.7774, 0.1347], ["H", "2i", 0.2375, 0.1309, 0.6311], ["H", "2i", 0.2389, 0.6852, 0.42], ["H", "2i", 0.2627, 0.9384, 0.8519], ["H", "2i", 0.2829, 0.514, 0.5476], ["H", "2i", 0.3399, 0.524, 0.0743], ["H", "2i", 0.3599, 0.4711, 0.2814], ["H", "2i", 0.4287, 0.1298, 0.399], ["H", "2i", 0.4295, 0.3549, 0.5719], ["H", "2i", 0.4315, 0.9306, 0.2836], ["N", "2i", 0.053, 0.9457, 0.7745], ["N", "2i", 0.1616, 0.202, 0.3727], ["Cl", "2i", 0.0377, 0.6051, 0.8686], ["Cl", "2i", 0.484, 0.2294, 0.0571]]}}, "measured": ["Measured at 295 K: a = 9.130 Å, b = 9.685 Å, c = 10.862 Å, α = 90.29°, β = 98.89° and γ = 115.61° (Acta Crystallographica E, 2006; COD 2210047). The relaxed volume is 6.7% smaller. In the measured cell, the relaxed fractional coordinates put every atom but H within 0.21 Å of its measured place, and every H within 0.38 Å. A measured place of H is often rough, above all where it was found with X-rays, which hardly see H and put it too near the atom that it is bonded to."], "notes_on_the_results": {"notes": ["DFT reaches this structure both by itself and after a learned potential has taken the relaxation's first steps. No distortion of lower symmetry was looked for, except any that an order of spins or orbitals brings, so the crystal may be unstable against one.", "Its volume ends 7% smaller than in the measured structure from which it began. The calculation leaves out thermal and zero-point expansion.", "The strongest bonds, judged by their lengths, form separate C₂₀H₁₄N₂Cl₂ groups, and the shortest contact between those is H–H at 2.11 Å. Between atoms other than H it is C–C at 3.26 Å.", "No moments survive from a start with parallel spins.", "The band gap is direct, at the zone-boundary point k = (0.5, 0, 0). The conduction bands are as low at a point near k = (0.5, 0.06, −0.32), to within 0.01 eV. Here k is in the reciprocal axes of the conventional cell."]}, "run_times": {"relaxation_and_ground_state": ["The learned potential PET-MAD, first guess at the structure, which DFT may not use (76 atoms): 59 s on 4 vCPUs (AMD EPYC).", "r²SCAN+rVV10 single point, 2 runs (76 atoms, spin-polarised): 31 s (18 k-points) and 35 s (12 k-points) on 16 vCPUs (Intel Xeon).", "r²SCAN+rVV10 relaxation, 4 runs (76 atoms): from 36 s (8 k-points, 11 steps) to 86 s (60 k-points, 2 steps) on 16 vCPUs (Intel Xeon), summing to 3.8 min.", "r²SCAN+rVV10 single point with band energies, 3 runs (76 atoms, 18 k-points): from 40 s (bands at 38 k-points) to 85 s (bands at 66 k-points) on 16 vCPUs (Intel Xeon), summing to 2.8 min.", "Together these used 2.1 vCPU-hours."]}}